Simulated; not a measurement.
{"formula": "Ni2PdTe3", "space_group": "P2_1/m", "property": "Bader charges", "method": {"name": "r²SCAN+rVV10, with Bader's analysis of the density", "program": "our DFT code", "known_error": "In our tests on over 100 crystals, our DFT code's and VASP's mean charges of an element differed by 0.01 e in the median, and by about 0.3 e at most, in perchlorates, where our DFT code's match a calculation with all the electrons."}, "notes": ["Sites are numbered by element in the order of the structure's list, and are given only where an element's atoms differ by 0.05 e or more.", "A Bader charge is not an oxidation state: in a salt it's usually smaller, and in an alloy it also counts how the atoms share the space.", "Our own script averages the atoms' charges, and gives any maximum of the density on a bond between two like atoms of a non-metal or metalloid to those atoms.", "Electrons between the atoms, as in an electride, count as an atom's unless the density has a maximum there.", "The values leave out spin–orbit coupling."], "structure": {"cell": {"a": 7.277, "b": 3.738, "c": 9.634, "beta": 103.02}, "sites": [["Ni", "2e", 0.044, 0.25, 0.4196], ["Ni", "2e", 0.6139, 0.25, 0.1042], ["Pd", "2e", 0.2175, 0.25, 0.6985], ["Te", "2e", 0.585, 0.25, 0.8432], ["Te", "2e", 0.7293, 0.25, 0.5045], ["Te", "2e", 0.9618, 0.25, 0.1576]], "relaxed_in": "r²SCAN+rVV10", "starting_structure": "a calculated one from the Alexandria database"}, "values": {"mean_charges_e": {"Ni": 0.07, "Pd": -0.17, "Te": 0.01}, "charges_of_unlike_sites_e": {"Te1": -0.02, "Te2": 0.05, "Te3": 0.0}, "mean_basin_volumes_Å3": {"Ni": 12.4, "Pd": 16.9, "Te": 28.7}}, "ground_state": {"method": "r²SCAN+rVV10", "program": "our DFT code", "energy_above_hull_meV_per_atom": 51, "magnetic_order": "none"}, "run_times": {"this_property": ["Our DFT code, r²SCAN+rVV10 single point with Bader charges (12 atoms, 360 k-points): 24 s on 16 vCPUs (AMD EPYC)."]}}